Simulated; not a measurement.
{"pair": "Ti–Se", "atomic_numbers": [22, 34], "series": ["Short-range repulsion between Ti and another atom", "Short-range repulsion between Se and another atom"], "about": "The energy of two neutral atoms as they're pushed together, over that of the separate atoms in the same method. It sets how an ion scatters and slows in plasma etching, sputtering and implantation. Each value is that of the lowest electronic state found with the nuclei at rest. A real collision can be too fast to stay in that state, and can eject electrons, and in a solid the neighbours change the last few eV.", "method": "All-electron calculations in PySCF, spin-unrestricted, with scalar relativity (spin-free X2C), Gaussian nuclei, density fitting and no spin–orbit coupling. The basis is Dyall's uncontracted all-electron triple-zeta one, to which we added even-tempered diffuse functions, and d and f functions in its gaps. It has no counterpoise correction. Of the functionals, r²SCAN is the main one, and only ωB97M-V has a term for dispersion.", "search": "At each distance r²SCAN searched the spins and the numbers of filled σ, π, δ and φ orbitals, in the like double-zeta basis, with real orbitals and the symmetry C2v. It moved one electron at a time, tried the neighbouring distances' configurations and orbitals, and tried opposite spins on the two atoms. The other methods ranked up to twelve of its configurations within 2 eV of its lowest, in that basis. Its own lowest few and each of theirs were then run in the triple-zeta basis, where each method gives its lowest. They all start from r²SCAN's orbitals, so they can miss a state that it puts higher or lacks, as where Hartree–Fock would part the two spins further, or slide into another of the same symmetry. No solution's stability was tested, so one may be a saddle point, and too high. For each free atom, up to eight within 2 eV were run in every method. A d-block atom was also run from every high-spin filling of its s and d orbitals, and of their hybrids. Under about 100 eV, Hartree–Fock then made a like search of its own for the pair, and gives the lower of its two results. MP2 and CCSD(T) weren't run on that search's states.", "correlated_methods": "CCSD(T) is unrestricted MP2 in the triple-zeta basis, plus the difference between CCSD(T) and MP2 in the double-zeta one, without its highest empty orbitals. For the pair it's the lowest over the configurations that are lowest in r²SCAN, ωB97M-V or MP2. A run with an amplitude over 0.6 has broken down, and isn't counted, for the pair or for an atom. CCSD(T) also needs the same Hartree–Fock determinant in both bases. So under 100 eV it isn't given where a jump in the difference between their MP2 correlation energies suggests otherwise, as at about 0.2% of points. MP2 and CCSD(T) correlate the outer 36 of the 56 electrons, and are given only at distances where a gap still lies between those and the rest. In MP2 tests of four heavy pairs that freeze shallow shells, that raised the repulsion by up to 4% at 20 to 110 eV, and by up to 16% at a few eV.", "formulas": "ZBL, Kr–C and Molière aren't calculations of this pair. They're the general screened Coulomb formulas that simulators of sputtering and implantation use, with the last two on Firsov's screening length, as in SDTrimSP's manual (Mutzke et al., report IPP 2019-02).", "numerical_checks": "A sample of 89 pairs was searched again, about twice as widely. Atoms with open d shells are the hardest to search, and there is one such atom in 39 of those pairs, and two in 14. Of the sample's 1845 distances, the second search was over 0.05 eV lower at 5 (at worst by 0.08 eV, for Mg–La at 2.2 Å, or 4% of its energy of 2.11 eV), and the first at 4 (at worst by 0.12 eV, for Br–Zr at 2 Å, or 7.1% of its energy of -1.67 eV). At 24 test geometries of 12 pairs, a much finer grid, exact integrals on the same density, and dropping fewer nearly dependent functions each moved r²SCAN's repulsion by at most 0.004 eV, and at most 0.7%.", "lab_check": "This sort of pair hasn't been checked against measurements, which we have only for pairs of noble gases. Pairs of noble gases missed our check against 26 curves of 14 pairs, which were fitted to the scattering of fast beams between 1954 and 1974, and mostly come from one review (Leonas, Sov. Phys. Usp. 15, 266 (1973)). At the middles of those curves, from 0.4 to 78 eV, r²SCAN's closest approach is off by a mean 5.4% (the mark was 5%, the signed mean is +3.7% and the worst 13%), CCSD(T)'s by 5.4% and the ZBL formula's by 9.7%. In its changes between pairs, of a mean 0.61 Å, r²SCAN is off by 21% (the mark was a third), with the right sign in 219 of the 222 over 0.1 Å.", "doubts": ["CCSD(T) puts the free Ti atom's configuration that is lowest in r²SCAN 0.9 eV over another. So the two methods' curves end in unlike atoms, and r²SCAN's last few eV are less sure, as are the formulas' errors against them.", "Some of these results are doubtful; see the notes after them."], "free_atoms_in_r²SCAN": {"Ti": {"spin": 4, "highest_filled_level_eV": -2.77, "spin_in_other_methods": {"PBE0": 2, "ωB97M-V": 2, "Hartree–Fock": 2, "MP2": 2, "CCSD(T)": 2}}, "Se": {"spin": 2, "highest_filled_level_eV": -5.98}}, "energies_eV": [{"distance_Å": 0.25, "r²SCAN": 8066.4, "LDA": 8047.4, "PBE0": 8062.8, "ωB97M-V": 8067.3, "Hartree–Fock": 8076.6, "MP2": 8068.9, "CCSD(T)": 8070.3, "ZBL": 8120.1, "Kr–C": 8135.0, "Molière": 8086.3}, {"distance_Å": 0.3, "r²SCAN": 5253.7, "LDA": 5237.2, "PBE0": 5250.7, "ωB97M-V": 5254.5, "Hartree–Fock": 5263.0, "MP2": 5255.6, "CCSD(T)": 5256.8, "ZBL": 5290.6, "Kr–C": 5350.7, "Molière": 5489.2}, {"distance_Å": 0.35, "r²SCAN": 3627.1, "LDA": 3612.4, "PBE0": 3624.4, "ωB97M-V": 3627.9, "Hartree–Fock": 3635.8, "MP2": 3629.2, "CCSD(T)": 3630.3, "ZBL": 3596.1, "Kr–C": 3663.6, "Molière": 3900.6}, {"distance_Å": 0.4, "r²SCAN": 2561.8, "LDA": 2549.4, "PBE0": 2560.1, "ωB97M-V": 2562.8, "Hartree–Fock": 2571.5, "MP2": 2563.3, "CCSD(T)": 2564.9, "ZBL": 2526.6, "Kr–C": 2586.2, "Molière": 2863.3}, {"distance_Å": 0.45, "r²SCAN": 1786.4, "LDA": 1776.8, "PBE0": 1784.9, "ωB97M-V": 1787.2, "Hartree–Fock": 1792.6, "MP2": 1786.6, "CCSD(T)": 1787.9, "ZBL": 1823.1, "Kr–C": 1870.7, "Molière": 2152.0}, {"distance_Å": 0.5, "r²SCAN": 1279.0, "LDA": 1271.0, "PBE0": 1278.0, "ωB97M-V": 1279.9, "Hartree–Fock": 1284.5, "MP2": 1278.9, "CCSD(T)": 1280.2, "ZBL": 1344.6, "Kr–C": 1380.7, "Molière": 1646.0}, {"distance_Å": 0.6, "r²SCAN": 713.0, "LDA": 707.0, "PBE0": 712.7, "ωB97M-V": 714.1, "Hartree–Fock": 718.7, "MP2": 712.8, "CCSD(T)": 714.3, "ZBL": 770.0, "Kr–C": 789.8, "Molière": 999.3}, {"distance_Å": 0.7, "r²SCAN": 434.2, "LDA": 428.9, "PBE0": 434.1, "ωB97M-V": 435.3, "Hartree–Fock": 440.9, "MP2": 433.9, "CCSD(T)": 435.7, "ZBL": 464.6, "Kr–C": 475.5, "Molière": 627.5}, {"distance_Å": 0.8, "r²SCAN": 276.3, "LDA": 271.4, "PBE0": 276.4, "ωB97M-V": 277.4, "Hartree–Fock": 284.3, "MP2": 275.7, "CCSD(T)": 277.9, "ZBL": 291.4, "Kr–C": 297.6, "Molière": 403.1}, {"distance_Å": 0.9, "r²SCAN": 177.3, "LDA": 172.6, "PBE0": 177.4, "ωB97M-V": 178.3, "Hartree–Fock": 185.3, "MP2": 176.2, "CCSD(T)": 178.7, "ZBL": 188.3, "Kr–C": 191.9, "Molière": 263.3}, {"distance_Å": 1.0, "r²SCAN": 113.1, "LDA": 109.3, "PBE0": 113.3, "ωB97M-V": 114.3, "Hartree–Fock": 119.4, "MP2": 112.7, "CCSD(T)": 114.5, "ZBL": 124.6, "Kr–C": 126.6, "Molière": 174.2}, {"distance_Å": 1.1, "r²SCAN": 71.84, "LDA": 68.61, "PBE0": 72.16, "ωB97M-V": 73.05, "Hartree–Fock": 77.69, "MP2": 71.8, "CCSD(T)": 73.14, "ZBL": 84.23, "Kr–C": 84.96, "Molière": 116.4}, {"distance_Å": 1.2, "r²SCAN": 45.78, "LDA": 43.16, "PBE0": 46.11, "ωB97M-V": 47.12, "Hartree–Fock": 51.22, "MP2": 45.93, "CCSD(T)": 47.17, "ZBL": 57.96, "Kr–C": 57.82, "Molière": 78.49}, {"distance_Å": 1.3, "r²SCAN": 29.3, "LDA": 26.95, "PBE0": 29.61, "ωB97M-V": 30.55, "Hartree–Fock": 34.37, "MP2": 29.5, "CCSD(T)": 30.59, "ZBL": 40.54, "Kr–C": 39.78, "Molière": 53.27}, {"distance_Å": 1.4, "r²SCAN": 18.06, "LDA": 15.67, "PBE0": 18.31, "ωB97M-V": 18.77, "Hartree–Fock": 23.2, "MP2": 17.83, "CCSD(T)": 18.66, "ZBL": 28.78, "Kr–C": 27.61, "Molière": 36.37}, {"distance_Å": 1.5, "r²SCAN": 10.0, "LDA": 7.758, "PBE0": 10.25, "ωB97M-V": 10.64, "Hartree–Fock": 14.91, "MP2": 9.713, "CCSD(T)": 10.51, "ZBL": 20.71, "Kr–C": 19.3, "Molière": 24.96}, {"distance_Å": 1.6, "r²SCAN": 4.53, "LDA": 2.53, "PBE0": 4.768, "ωB97M-V": 5.242, "Hartree–Fock": 9.109, "MP2": 4.332, "CCSD(T)": 5.07, "ZBL": 15.1, "Kr–C": 13.56, "Molière": 17.21}, {"distance_Å": 1.8, "r²SCAN": -1.579, "LDA": -3.223, "PBE0": -1.335, "ωB97M-V": -0.686, "Hartree–Fock": 2.419, "MP2": -1.311, "CCSD(T)": -0.801, "ZBL": 8.296, "Kr–C": 6.795, "Molière": 8.27}, {"distance_Å": 2.0, "r²SCAN": -3.986, "LDA": -5.413, "PBE0": -3.727, "ωB97M-V": -3.092, "Hartree–Fock": -0.43, "MP2": -3.329, "CCSD(T)": -3.189, "ZBL": 4.74, "Kr–C": 3.453, "Molière": 4.025}], "closest_approach": {"about": "The turning point of a head-on collision with that energy in the centre-of-mass frame, by interpolating each method's energies.", "values": [{"energy_eV": 1, "distance_Å": {"r²SCAN": 1.693, "LDA": 1.639, "PBE0": 1.701, "ωB97M-V": 1.723, "Hartree–Fock": 1.868, "MP2": 1.693, "CCSD(T)": 1.717, "ZBL": 2.618, "Kr–C": 2.374, "Molière": 2.394}, "formulas'_errors_in_%_of_r²SCAN's_distance": {"ZBL": 54.6, "Kr–C": 40.2, "Molière": 41.4}, "of_the_methods_but_Hartree–Fock": {"spread_in_%_of_r²SCAN's_distance": 4.9, "against_ZBL": "all stop the atoms closer together"}}, {"energy_eV": 3, "distance_Å": {"r²SCAN": 1.637, "LDA": 1.589, "PBE0": 1.643, "ωB97M-V": 1.657, "Hartree–Fock": 1.776, "MP2": 1.633, "CCSD(T)": 1.653, "ZBL": 2.173, "Kr–C": 2.042, "Molière": 2.082}, "formulas'_errors_in_%_of_r²SCAN's_distance": {"ZBL": 32.8, "Kr–C": 24.8, "Molière": 27.2}, "of_the_methods_but_Hartree–Fock": {"spread_in_%_of_r²SCAN's_distance": 4.2, "against_ZBL": "all stop the atoms closer together"}}, {"energy_eV": 10, "distance_Å": {"r²SCAN": 1.5, "LDA": 1.467, "PBE0": 1.504, "ωB97M-V": 1.51, "Hartree–Fock": 1.583, "MP2": 1.496, "CCSD(T)": 1.508, "ZBL": 1.736, "Kr–C": 1.688, "Molière": 1.748}, "formulas'_errors_in_%_of_r²SCAN's_distance": {"ZBL": 15.7, "Kr–C": 12.5, "Molière": 16.5}, "of_the_methods_but_Hartree–Fock": {"spread_in_%_of_r²SCAN's_distance": 2.8, "against_ZBL": "all stop the atoms closer together"}}, {"energy_eV": 30, "distance_Å": {"r²SCAN": 1.295, "LDA": 1.278, "PBE0": 1.297, "ωB97M-V": 1.304, "Hartree–Fock": 1.335, "MP2": 1.296, "CCSD(T)": 1.304, "ZBL": 1.388, "Kr–C": 1.377, "Molière": 1.451}, "formulas'_errors_in_%_of_r²SCAN's_distance": {"ZBL": 7.2, "Kr–C": 6.3, "Molière": 12.1}, "of_the_methods_but_Hartree–Fock": {"spread_in_%_of_r²SCAN's_distance": 2.0, "against_ZBL": "all stop the atoms closer together"}}, {"energy_eV": 100, "distance_Å": {"r²SCAN": 1.027, "LDA": 1.019, "PBE0": 1.028, "ωB97M-V": 1.03, "Hartree–Fock": 1.041, "MP2": 1.027, "CCSD(T)": 1.03, "ZBL": 1.056, "Kr–C": 1.059, "Molière": 1.138}, "formulas'_errors_in_%_of_r²SCAN's_distance": {"ZBL": 2.8, "Kr–C": 3.1, "Molière": 10.8}, "of_the_methods_but_Hartree–Fock": {"spread_in_%_of_r²SCAN's_distance": 1.1, "against_ZBL": "all stop the atoms closer together"}}, {"energy_eV": 300, "distance_Å": {"r²SCAN": 0.782, "LDA": 0.778, "PBE0": 0.782, "ωB97M-V": 0.782, "Hartree–Fock": 0.788, "MP2": 0.781, "CCSD(T)": 0.783, "ZBL": 0.794, "Kr–C": 0.798, "Molière": 0.869}, "formulas'_errors_in_%_of_r²SCAN's_distance": {"ZBL": 1.5, "Kr–C": 2.1, "Molière": 11.2}, "of_the_methods_but_Hartree–Fock": {"spread_in_%_of_r²SCAN's_distance": 0.6, "against_ZBL": "all stop the atoms closer together"}}, {"energy_eV": 1000, "distance_Å": {"r²SCAN": 0.54, "LDA": 0.539, "PBE0": 0.54, "ωB97M-V": 0.54, "Hartree–Fock": 0.541, "MP2": 0.54, "CCSD(T)": 0.54, "ZBL": 0.552, "Kr–C": 0.556, "Molière": 0.6}, "formulas'_errors_in_%_of_r²SCAN's_distance": {"ZBL": 2.2, "Kr–C": 3.0, "Molière": 11.1}, "of_the_methods_but_Hartree–Fock": {"spread_in_%_of_r²SCAN's_distance": 0.3, "against_ZBL": "all stop the atoms closer together"}}, {"energy_eV": 3000, "distance_Å": {"r²SCAN": 0.3772, "LDA": 0.3766, "PBE0": 0.3771, "ωB97M-V": 0.3773, "Hartree–Fock": 0.3777, "MP2": 0.3773, "CCSD(T)": 0.3774, "ZBL": 0.3752, "Kr–C": 0.3782, "Molière": 0.3922}, "formulas'_errors_in_%_of_r²SCAN's_distance": {"ZBL": -0.6, "Kr–C": 0.3, "Molière": 4.0}, "of_the_methods_but_Hartree–Fock": {"spread_in_%_of_r²SCAN's_distance": 0.2, "against_ZBL": "all stop the atoms farther apart"}}]}, "momentum_transfer_cross_section": {"about": "The classical scattering integral of 1 − cos θ over the impact area, at that energy in the centre-of-mass frame, by our own quadrature. A calculated curve counts only where it's positive, so the pair's attraction is left out. The nuclear stopping is the energy that the moving atom loses to one at rest, integrated over the impact area, and so is that area times half its loss in a head-on collision. It's for the elements' mean masses, and leaves out electronic stopping.", "values": [{"energy_eV": 100, "area_Å²": {"r²SCAN": 3.89, "LDA": 3.82, "PBE0": 3.9, "ωB97M-V": 3.92, "Hartree–Fock": 4.02, "MP2": 3.89, "CCSD(T)": 3.92, "ZBL": 4.14, "Kr–C": 4.16, "Molière": 4.74}, "formulas'_errors_in_%_of_r²SCAN's_area": {"ZBL": 6.5, "Kr–C": 6.8, "Molière": 21.8}, "nuclear_stopping": {"Ti on Se": {"energy_in_the_laboratory_eV": 161, "eV_Å²": {"r²SCAN": 294.0, "ZBL": 313.0}}, "Se on Ti": {"energy_in_the_laboratory_eV": 265, "eV_Å²": {"r²SCAN": 484.0, "ZBL": 516.0}}}}, {"energy_eV": 300, "area_Å²": {"r²SCAN": 2.36, "LDA": 2.33, "PBE0": 2.36, "ωB97M-V": 2.37, "Hartree–Fock": 2.4, "MP2": 2.36, "CCSD(T)": 2.37, "ZBL": 2.41, "Kr–C": 2.44, "Molière": 2.88}, "formulas'_errors_in_%_of_r²SCAN's_area": {"ZBL": 2.2, "Kr–C": 3.5, "Molière": 21.8}, "nuclear_stopping": {"Ti on Se": {"energy_in_the_laboratory_eV": 482, "eV_Å²": {"r²SCAN": 535.0, "ZBL": 547.0}}, "Se on Ti": {"energy_in_the_laboratory_eV": 795, "eV_Å²": {"r²SCAN": 882.0, "ZBL": 902.0}}}}, {"energy_eV": 1000, "area_Å²": {"r²SCAN": 1.18, "LDA": 1.17, "PBE0": 1.17, "ωB97M-V": 1.18, "Hartree–Fock": 1.18, "MP2": 1.17, "CCSD(T)": 1.18, "ZBL": 1.22, "Kr–C": 1.24, "Molière": 1.46}, "formulas'_errors_in_%_of_r²SCAN's_area": {"ZBL": 3.8, "Kr–C": 5.4, "Molière": 24.6}, "nuclear_stopping": {"Ti on Se": {"energy_in_the_laboratory_eV": 1606, "eV_Å²": {"r²SCAN": 887.0, "ZBL": 920.0}}, "Se on Ti": {"energy_in_the_laboratory_eV": 2650, "eV_Å²": {"r²SCAN": 1460.0, "ZBL": 1520.0}}}}, {"energy_eV": 3000, "area_Å²": {"r²SCAN": 0.585, "LDA": 0.583, "PBE0": 0.585, "ωB97M-V": 0.585, "Hartree–Fock": 0.586, "MP2": 0.585, "CCSD(T)": 0.586, "ZBL": 0.592, "Kr–C": 0.603, "Molière": 0.677}, "formulas'_errors_in_%_of_r²SCAN's_area": {"ZBL": 1.1, "Kr–C": 3.0, "Molière": 15.7}, "nuclear_stopping": {"Ti on Se": {"energy_in_the_laboratory_eV": 4818, "eV_Å²": {"r²SCAN": 1330.0, "ZBL": 1340.0}}, "Se on Ti": {"energy_in_the_laboratory_eV": 7949, "eV_Å²": {"r²SCAN": 2190.0, "ZBL": 2210.0}}}}]}, "electronic_states": {"about": "In r²SCAN. The screening is the energy as a share of the bare nuclei's repulsion. The spin is the excess of electrons with one spin over those with the other, or 2S. Where S² is well over S(S + 1), the determinant mixes several spin states, and its spin needn't be the true ground state's. Other methods' spins are given where their lowest configuration's differs. A dipole is positive if the second atom's end is. The next configuration's energy is over the lowest's, and is given only where one that was run lies within 1 eV. It has to differ in its numbers of σ, π, δ or φ electrons, or of doubly filled orbitals.", "values": [{"distance_Å": 0.25, "screening": 0.187, "electrons": "24 σ, 24 π, 8 δ", "spin": 0, "S²": 0.0, "highest_filled_level_eV": -4.87, "dipole_D": 2.44, "starts_tried": 4}, {"distance_Å": 0.3, "screening": 0.146, "electrons": "24 σ, 24 π, 8 δ", "spin": 0, "S²": 0.0, "highest_filled_level_eV": -4.48, "dipole_D": 0.85, "starts_tried": 5}, {"distance_Å": 0.35, "screening": 0.118, "electrons": "24 σ, 24 π, 8 δ", "spin": 0, "S²": 0.0, "highest_filled_level_eV": -4.32, "dipole_D": 0.11, "starts_tried": 6}, {"distance_Å": 0.4, "screening": 0.0951, "electrons": "24 σ, 24 π, 8 δ", "spin": 0, "S²": 0.0, "highest_filled_level_eV": -6.25, "dipole_D": -1.83, "starts_tried": 5}, {"distance_Å": 0.45, "screening": 0.0746, "electrons": "24 σ, 24 π, 8 δ", "spin": 0, "S²": 0.0, "highest_filled_level_eV": -5.26, "dipole_D": -3.67, "starts_tried": 6}, {"distance_Å": 0.5, "screening": 0.0594, "electrons": "24 σ, 24 π, 8 δ", "spin": 0, "S²": 0.0, "highest_filled_level_eV": -4.94, "dipole_D": -3.93, "starts_tried": 6}, {"distance_Å": 0.6, "screening": 0.0397, "electrons": "24 σ, 24 π, 8 δ", "spin": 0, "S²": 0.0, "highest_filled_level_eV": -4.89, "dipole_D": -3.94, "starts_tried": 6}, {"distance_Å": 0.7, "screening": 0.0282, "electrons": "24 σ, 24 π, 8 δ", "spin": 0, "S²": 0.0, "highest_filled_level_eV": -5.19, "dipole_D": -3.65, "starts_tried": 7}, {"distance_Å": 0.8, "screening": 0.0205, "electrons": "24 σ, 24 π, 8 δ", "spin": 0, "S²": 0.0, "highest_filled_level_eV": -3.61, "dipole_D": -2.98, "starts_tried": 13}, {"distance_Å": 0.9, "screening": 0.0148, "electrons": "24 σ, 24 π, 8 δ", "spin": 0, "S²": 0.0, "highest_filled_level_eV": -2.42, "dipole_D": -2.27, "spin_in_other_methods": {"Hartree–Fock": 2}, "next_configuration_eV": 0.38, "starts_tried": 16}, {"distance_Å": 1.0, "screening": 0.0105, "electrons": "25 σ, 24 π, 7 δ", "spin": 2, "S²": 2.0, "highest_filled_level_eV": -3.3, "dipole_D": 0.18, "spin_in_other_methods": {"Hartree–Fock": 4}, "next_configuration_eV": 0.17, "starts_tried": 20}, {"distance_Å": 1.1, "screening": 0.00734, "electrons": "25 σ, 25 π, 6 δ", "spin": 4, "S²": 6.01, "highest_filled_level_eV": -3.06, "dipole_D": -0.23, "spin_in_other_methods": {"LDA": 2, "ωB97M-V": 2, "CCSD(T)": 2}, "next_configuration_eV": 0.26, "starts_tried": 22}, {"distance_Å": 1.2, "screening": 0.0051, "electrons": "26 σ, 24 π, 6 δ", "spin": 4, "S²": 6.01, "highest_filled_level_eV": -3.39, "dipole_D": 0.98, "next_configuration_eV": 0.57, "starts_tried": 31}, {"distance_Å": 1.3, "screening": 0.00354, "electrons": "26 σ, 24 π, 6 δ", "spin": 4, "S²": 6.01, "highest_filled_level_eV": -3.08, "dipole_D": -0.27, "spin_in_other_methods": {"ωB97M-V": 2}, "next_configuration_eV": 0.36, "starts_tried": 35}, {"distance_Å": 1.4, "screening": 0.00235, "electrons": "27 σ, 24 π, 5 δ", "spin": 2, "S²": 2.01, "highest_filled_level_eV": -3.83, "dipole_D": -1.19, "spin_in_other_methods": {"LDA": 0, "ωB97M-V": 0, "MP2": 0, "CCSD(T)": 0}, "next_configuration_eV": 0.61, "starts_tried": 29}, {"distance_Å": 1.5, "screening": 0.00139, "electrons": "27 σ, 24 π, 5 δ", "spin": 2, "S²": 2.01, "highest_filled_level_eV": -3.76, "dipole_D": -2.13, "spin_in_other_methods": {"LDA": 0, "ωB97M-V": 0, "MP2": 0, "CCSD(T)": 0}, "next_configuration_eV": 0.53, "starts_tried": 27}, {"distance_Å": 1.6, "screening": 0.000673, "electrons": "27 σ, 24 π, 5 δ", "spin": 2, "S²": 2.01, "highest_filled_level_eV": -3.76, "dipole_D": -2.77, "spin_in_other_methods": {"LDA": 0, "ωB97M-V": 0, "MP2": 0, "CCSD(T)": 0}, "next_configuration_eV": 0.59, "starts_tried": 29}, {"distance_Å": 1.8, "screening": -0.000264, "electrons": "27 σ, 24 π, 5 δ", "spin": 2, "S²": 2.02, "highest_filled_level_eV": -4.11, "dipole_D": -3.71, "spin_in_other_methods": {"MP2": 0, "CCSD(T)": 0}, "next_configuration_eV": 0.88, "starts_tried": 25}, {"distance_Å": 2.0, "screening": -0.00074, "electrons": "27 σ, 24 π, 5 δ", "spin": 2, "S²": 2.04, "highest_filled_level_eV": -4.58, "dipole_D": -4.58, "starts_tried": 25}]}, "convergence_with_the_basis": [{"distance_Å": 0.4, "r²SCAN_eV": {"double_zeta": 2584.0, "triple_zeta": 2561.8, "quadruple_zeta": 2560.1}, "triple_over_quadruple_in_%": 0.1}, {"distance_Å": 0.8, "r²SCAN_eV": {"double_zeta": 279.9, "triple_zeta": 276.3, "quadruple_zeta": 275.5}, "triple_over_quadruple_in_%": 0.3}, {"distance_Å": 1.3, "r²SCAN_eV": {"double_zeta": 29.5, "triple_zeta": 29.3, "quadruple_zeta": 29.26}, "triple_over_quadruple_in_%": 0.2}, {"distance_Å": 1.6, "r²SCAN_eV": {"double_zeta": 4.511, "triple_zeta": 4.53, "quadruple_zeta": 4.531}, "triple_over_quadruple_in_%": 0.0}], "against_VASP": {"about": "How close VASP's PAW files can come. These are other runs than those above: r²SCAN without spin and with Fermi smearing of 0.3 eV, for the pair and its atoms, so that both codes treat spin and occupations alike. The values are free energies. VASP had its PBE-made files, a cubic box of 11 Å and the stated cutoff. Its error is against PySCF with all electrons, and includes those of its frozen cores, its overlapping spheres, its cutoff and its box, and that of PySCF's basis. The box's reached 3.5% in tests with Cs, at 3 eV. VASP's error is given as a percentage only where the all-electron repulsion is over 3 eV. A null is a run that didn't converge or finish, as VASP's may not where its spheres overlap far.", "values": [{"distance_Å": 0.9, "all_electrons_eV": 175.9, "VASP_eV": {"Ti and Se at 400 eV": 72.27, "Ti_pv and Se at 400 eV": 99.32, "Ti_sv_GW and Se_sv_GW at 900 eV": 204.2}, "error_in_%": {"Ti and Se at 400 eV": -58.9, "Ti_pv and Se at 400 eV": -43.5, "Ti_sv_GW and Se_sv_GW at 900 eV": 16.1}}, {"distance_Å": 1.0, "all_electrons_eV": 112.0, "VASP_eV": {"Ti and Se at 400 eV": 54.7, "Ti_pv and Se at 400 eV": 65.7, "Ti_sv_GW and Se_sv_GW at 900 eV": 119.2}, "error_in_%": {"Ti and Se at 400 eV": -51.1, "Ti_pv and Se at 400 eV": -41.3, "Ti_sv_GW and Se_sv_GW at 900 eV": 6.4}}, {"distance_Å": 1.1, "all_electrons_eV": 71.25, "VASP_eV": {"Ti and Se at 400 eV": 41.76, "Ti_pv and Se at 400 eV": 45.01, "Ti_sv_GW and Se_sv_GW at 900 eV": 72.33}, "error_in_%": {"Ti and Se at 400 eV": -41.4, "Ti_pv and Se at 400 eV": -36.8, "Ti_sv_GW and Se_sv_GW at 900 eV": 1.5}}, {"distance_Å": 1.2, "all_electrons_eV": 45.59, "VASP_eV": {"Ti and Se at 400 eV": 31.77, "Ti_pv and Se at 400 eV": 31.79, "Ti_sv_GW and Se_sv_GW at 900 eV": 45.56}, "error_in_%": {"Ti and Se at 400 eV": -30.3, "Ti_pv and Se at 400 eV": -30.3, "Ti_sv_GW and Se_sv_GW at 900 eV": -0.1}}, {"distance_Å": 1.3, "all_electrons_eV": 28.73, "VASP_eV": {"Ti and Se at 400 eV": 23.2, "Ti_pv and Se at 400 eV": 22.3, "Ti_sv_GW and Se_sv_GW at 900 eV": 28.66}, "error_in_%": {"Ti and Se at 400 eV": -19.2, "Ti_pv and Se at 400 eV": -22.4, "Ti_sv_GW and Se_sv_GW at 900 eV": -0.3}}, {"distance_Å": 1.4, "all_electrons_eV": 16.99, "VASP_eV": {"Ti and Se at 400 eV": 15.48, "Ti_pv and Se at 400 eV": 14.64, "Ti_sv_GW and Se_sv_GW at 900 eV": 16.96}, "error_in_%": {"Ti and Se at 400 eV": -8.9, "Ti_pv and Se at 400 eV": -13.9, "Ti_sv_GW and Se_sv_GW at 900 eV": -0.2}}, {"distance_Å": 1.5, "all_electrons_eV": 8.93, "VASP_eV": {"Ti and Se at 400 eV": 8.993, "Ti_pv and Se at 400 eV": 8.389, "Ti_sv_GW and Se_sv_GW at 900 eV": 8.895}, "error_in_%": {"Ti and Se at 400 eV": 0.7, "Ti_pv and Se at 400 eV": -6.1, "Ti_sv_GW and Se_sv_GW at 900 eV": -0.4}}, {"distance_Å": 1.6, "all_electrons_eV": 3.492, "VASP_eV": {"Ti and Se at 400 eV": 3.964, "Ti_pv and Se at 400 eV": 3.549, "Ti_sv_GW and Se_sv_GW at 900 eV": 3.461}, "error_in_%": {"Ti and Se at 400 eV": 13.5, "Ti_pv and Se at 400 eV": 1.6, "Ti_sv_GW and Se_sv_GW at 900 eV": -0.9}}, {"distance_Å": 1.8, "all_electrons_eV": -2.463, "VASP_eV": {"Ti and Se at 400 eV": -2.179, "Ti_pv and Se at 400 eV": -2.333, "Ti_sv_GW and Se_sv_GW at 900 eV": -2.482}}, {"distance_Å": 2.0, "all_electrons_eV": -4.723, "VASP_eV": {"Ti and Se at 400 eV": -4.665, "Ti_pv and Se at 400 eV": -4.668, "Ti_sv_GW and Se_sv_GW at 900 eV": -4.737}}, {"distance_Å": 2.2, "all_electrons_eV": -5.194, "VASP_eV": {"Ti and Se at 400 eV": -5.202, "Ti_pv and Se at 400 eV": -5.166, "Ti_sv_GW and Se_sv_GW at 900 eV": -5.202}}]}, "notes_on_the_results": {"doubts": ["At 1.1 Å a coupled-cluster amplitude is over 0.25, so one determinant describes the pair poorly, and MP2 and CCSD(T) are less sure there."]}, "run_times": ["a free atom's levels in PySCF, in r²SCAN and then Hartree–Fock, to choose its frozen core, 2 runs (1 atoms): 5 to 7 s each on 16 vCPUs (AMD EPYC).", "all-electron runs of a free atom in PySCF: a search of its configurations in r²SCAN, and then LDA, PBE0, ωB97M-V, Hartree–Fock, MP2 and CCSD(T), 2 runs (1 atoms): 38 to 135 s each on 16 vCPUs (AMD EPYC, Intel Xeon).", "all-electron runs of the pair at each distance in PySCF: a search of its configurations in r²SCAN, and then LDA, PBE0, ωB97M-V, Hartree–Fock, MP2 and CCSD(T) (2 atoms): 6,499 s on 32 vCPUs (AMD EPYC).", "a search of the pair's configurations, in all-electron Hartree–Fock in PySCF (2 atoms): 1,502 s on 16 vCPUs (AMD EPYC).", "all-electron runs of a free atom in PySCF, from each high-spin filling of its s and d orbitals: r²SCAN, LDA, PBE0, ωB97M-V, Hartree–Fock, MP2 and CCSD(T) (1 atoms): 83 s on 16 vCPUs (Intel Xeon).", "all-electron r²SCAN single points without spin in PySCF, of the pair and its atoms (2 atoms): 85 s on 16 vCPUs (AMD EPYC)."]}